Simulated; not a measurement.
{"formula": "AuSn3As2", "space_group": "Immm", "property": "Mössbauer parameters", "of": {"nucleus": "119Sn"}, "method": {"name": "r²SCAN", "program": "dft", "known_error": "In our tests its isomer shifts missed 27 measured ones by 0.12 mm/s on average, and its splittings were typically a quarter off, and too large for tin(II)."}, "notes": ["The parameters are for atoms at rest. Velocities are for the γ ray of 23.87 keV. The splitting has the sign of eQVzz, for the excited level's tabulated quadrupole moment Q of −132 mb (Stone, IAEA, INDC(NDS)-0833, 2021). A site's number counts its element's sites in the structure's order.", "The isomer shift is against CaSnO₃ or SnO₂, from the density at the nucleus by a straight line that is fitted to the measured shifts of 27 sites. How well it ranks similar crystals hasn't been tested.", "Spin–orbit coupling is left out, which can move the gradients at and beside Au and Sn. In our tests it moved some heavy elements' by next to nothing, and Bi's in Bi₂Se₃ by over half."], "values": {"sites": {"Sn1": {"isomer_shift_mm_per_s": 2.5, "quadrupole_splitting_mm_per_s": 0.92, "Vzz_1e21_V_per_m2": -11.0, "asymmetry": 0.03, "Vzz_axis": "along b (towards a neighbouring Au)"}, "Sn2": {"isomer_shift_mm_per_s": 2.49, "quadrupole_splitting_mm_per_s": -0.16, "Vzz_1e21_V_per_m2": 1.84, "asymmetry": 0.64, "Vzz_axis": "along b (towards a neighbouring As)"}}, "mean_isomer_shift_mm_per_s": 2.49}, "structure": {"cell": {"a": 3.999, "b": 5.713, "c": 12.335}, "sites": [["Au", "2a", 0, 0, 0], ["Sn", "2d", 0.5, 0, 0.5], ["Sn", "4j", 0.5, 0, 0.1664], ["As", "4i", 0, 0, 0.3304]], "relaxed_in": "r²SCAN", "starting_structure": "a calculated one from the Alexandria database"}, "ground_state": {"method": "r²SCAN", "program": "dft", "energy_above_hull_meV_per_atom": 44, "magnetic_order": "none"}, "notes_on_the_results": {"notes": ["By Löwdin's projections, Sn1's valence shell holds 1.63 s and 2.30 p electrons, of which the p orbital along the axis of Vzz holds 0.93 electrons, and the two across it 0.68 each on average; Sn2's valence shell holds 1.61 s and 2.26 p electrons, of which the p orbital along the axis of Vzz holds 0.70 electrons, and the two across it 0.78 each on average. These counts move charge from anions to cations, so they compare only between sites with like neighbours, and to about 0.03 electron. In our tests such counts followed large changes of a gradient, but not always those of about 10%. In a few test crystals an s electron was worth about +3.6 mm/s of shift, and a p electron −0.4."]}, "run_times": {"this_property": ["r²SCAN single point with electric field gradients, 2 runs (6 atoms): 6 s (1,536 k-points) and 18 s (3,000 k-points) on 16 vCPUs (AMD EPYC).", "r²SCAN single point (6 atoms, 576 k-points): 20 s on 4 vCPUs (AMD EPYC).", "Together these used 7.7 vCPU-minutes."]}}